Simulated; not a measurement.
{"formula": "BiMgCoO5", "space_group": "P2_1/c", "property": "altermagnetism and spin splitting", "method": {"name": "r²SCAN+U (U = 2.3 eV on Co)", "program": "dft", "known_error": "Its classing of a given order agreed with a second analysis for all 137 antiferromagnets in our tests, and r²SCAN overstated the largest splitting by 40% in the one metal that we set against photoemission (Yang et al., arXiv:2405.12575)."}, "notes": ["These values belong to the calculated collinear order, which may well not be the real one, and another order would have others.", "The remaining notes are on the crystal's structure and ground state.", "In our tests on oxides, the gap in r²SCAN with a U missed measured ones by 0.5 eV on average, and was about as often too wide as too narrow.", "r²SCAN+U can choose the wrong magnetic order, or give one to a crystal that really has none."], "caution": "Some of these results are doubtful; see the notes after them.", "structure": {"cell": {"a": 5.273, "b": 10.361, "c": 8.253, "beta": 110.11}, "sites": [["Bi", "4e", 0.0328, 0.1061, 0.1564], ["Mg", "4e", 0.463, 0.0894, 0.8323], ["Co", "4e", 0.137, 0.6162, 0.948], ["O", "4e", 0.1844, 0.2084, 0.6865], ["O", "4e", 0.1574, 0.5534, 0.1629], ["O", "4e", 0.2428, 0.042, 0.9908], ["O", "4e", 0.3025, 0.5338, 0.8118], ["O", "4e", 0.2925, 0.718, 0.5022]], "relaxed_in": "r²SCAN+U (U = 2.3 eV on Co)", "starting_structure": "a calculated one from the Materials Project"}, "values": {"is_altermagnet": true, "largest_spin_moment_within_a_sphere_μB": 2.88, "wave_type": "d", "mean_splitting_in_the_top_1_eV_of_filled_states_eV": 0.02, "mean_splitting_in_the_bottom_1_eV_of_empty_states_eV": 0.026, "largest_splitting_in_those_filled_states_eV": 0.104, "is_clearly_below_other_sorts_of_order": false, "best_other_order_less_best_altermagnet_meV_per_magnetic_atom": 0.4}, "ground_state": {"method": "r²SCAN+U", "program": "dft", "energy_above_hull_meV_per_atom": 121, "magnetic_order": "antiferromagnetic", "kind_of_order_is_decided_in_this_method": false}, "notes_on_the_results": {"notes": ["In the calculated order, spins are parallel out to 4.35 Å, and opposed in all of the Co–Co pairs at 4.97 Å and in none at 5.27 Å. The real crystal's pattern can be another.", "It is an altermagnet, of d-wave type. No translation or inversion takes one spin's atoms to the other's, but a twofold screw rotation does. So the two spins' bands are split, with a sign that changes across two surfaces through Γ. Of the orders that were searched, the best that isn't an altermagnet lies within 0.5 meV per Co of it, which is too close to rank. That compares the best order of each sort on the structure and k-points of the search's rougher runs, and so leaves out what each gains by relaxing. An order that alternates from cell to cell is no altermagnet. For each of the 7 distinct ways to double the cell, the one that is most like this order was also run, with no atom moved from this order's own relaxed structure. The lowest of those, which alternates across the (100) planes, lies within 0.5 meV per Co of it, which is too close to rank. The energy that is given for the best other order counts the lowest of the doubled cells too.", "The splittings leave out spin–orbit coupling, and are between each band and the same band of the other spin at its k-point. A mean splitting is over a mesh of 251 k-points that is skewed to keep off the planes where symmetry allows no splitting. The largest splitting found in the top 1 eV of the filled states is 0.10 eV, between −1.07 and −0.97 eV from the valence top, at a point near k = (0.14, 0.22, −0.42). Bands are paired in order of energy, which understates a splitting where they cross. Here k is in the reciprocal axes of the conventional cell."]}, "run_times": {"this_property": ["r²SCAN+U single point with band energies (32 atoms, 108 k-points, bands at 125 k-points, spin-polarised): 1.9 min on 16 vCPUs (AMD EPYC).", "r²SCAN+U single point, 8 runs (spin-polarised): from 31 s to 70 s (both of those: 64 atoms, 24 k-points) on 16 vCPUs, summing to 7.1 min.", "Together these used 2.4 vCPU-hours."]}}